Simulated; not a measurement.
{"material": "amorphous SiO₂/largely crystalline HfO₂ with an oxide layer of 75% Ge and 25% Sr", "family": "dipole layers between amorphous silica and largely crystalline hafnia", "design": {"dopant": "Ge", "codopant": "Sr", "share": 25}, "added_cations_1e14_per_cm2": {"Ge": 5.44, "Sr": 1.81}, "method": "Learned potentials made this structure. NEP89 quenched the two films, and PET-MAD relaxed them, and then, with every mass set to 25 u, melted the middle of the stack at 5000 K, held it at 3200 K for 4.5 ps, cooled it to 1400 K in 9 ps and then to 100 K, and relaxed it. r²SCAN at 500 eV (PAW, Γ point, dipole correction) then relaxed it for up to 12 steps, towards 0.12 eV/Å. Atoms tagged 0 stayed where the potentials put them, and those tagged 2 moved as one body. The undoped stacks' and crystalline oxides' values were calculated beforehand in the DFT code, with the same PAW files. A threshold shift is the vacuum step of a blank, which is the same stack with a layer of HfO₂, less this stack's.", "check_against_measurements": "This method missed its check: for six elements, differences between mean shifts were 0.32 V off, where 0.25 was allowed and predicting no change gives 0.44. That supports a large change's direction, and not its size. The other quantities are unchecked. No measured shift was compared for Ge. Measured with Sr alone, in other stacks: the most negative of five caps of unknown dose (Kirsch et al., Applied Physics Letters, 2008), whose shifts were 0.25 to 0.6 V in size (Sivasubramani et al., VLSI Symposium 2007).", "limits": "There is no silicon channel, gate metal or fixed charge, and the layer was put at the interface by hand. The potentials have no explicit long-range electrostatics. PET-MAD's energies favour large dipoles more than r²SCAN's do, so it probably exaggerates differences between layers. The slab's free faces can set its gap. The melt's height is fixed by an assumed volume for each oxide, which the added thickness mostly repeats.", "note": "This is one small glass. Its step scatters from glass to glass by 0.6 to 1.2 V, depending on the layer, so only the mean of many is a prediction. A state's shares are as the DFT code divides it among the atoms, and another division would give other shares.", "zero_of_the_shifts": "The blank only adds HfO₂ to HfO₂, which should shift nothing, yet its vacuum step lies 0.26 ± 0.05 V from that of the stack with no layer, for an unknown cause. So the zero of these shifts is unsure by about that much, and those from the blank were mostly more negative than the measured ones.", "threshold_shift_of_all_cells_V": {"mean": -0.5, "standard_error": 0.07, "cells": 128, "mean_from_the_stack_with_no_layer": -0.235}, "r2SCAN": {"vacuum_step_hafnia_less_silica_eV": -0.232, "slab_gap_eV": 3.616, "highest_filled_state_shares": {"O": 0.95, "Si": 0.0, "Hf": 0.05, "Ge": 0.0, "Sr": 0.0}, "lowest_empty_state_shares": {"O": 0.63, "Si": 0.05, "Hf": 0.1, "Ge": 0.2, "Sr": 0.02}, "threshold_shift_V": -0.315, "largest_force_left_eV_per_angstrom": 0.054, "dopants": {"Ge": {"effective_coordination_number": 3.97, "oxygen_bond_angstrom": 1.752, "share_of_its_oxygens_on_Si": 0.19, "share_of_its_oxygens_on_Hf": 0.67}, "Sr": {"effective_coordination_number": 7.16, "oxygen_bond_angstrom": 2.653, "share_of_its_oxygens_on_Si": 0.38, "share_of_its_oxygens_on_Hf": 0.69}}, "Si_O_Si_bridges": 45, "oxygens_on_one_Si": 6, "O_O_bonds": 0}, "structure_from_the_learned_potentials": {"cell_angstrom": [10.5, 10.5, 29.0], "elements": "O O Si Si O O O O O Si O O O Si Si Si O O Si O Si O O Si O Si O Si O O O O O O O Si Si O Si O Si Si Si O O O Si Si O Si O O O O Si O O Si O O O O O O Si O O O O O Si O Hf O O O O Hf Hf Hf O O O O O Hf O Hf O Hf O O O O Hf Hf O O Hf O O O Hf Hf Hf O O O O Hf O O Hf O O Hf Hf O O O O O O O O Hf O Hf O O O O Hf O O O Hf Hf O Hf O O Hf O Ge Sr O Sr Ge Ge O O Ge Ge O O O O O O O Ge O O O O", "tags": "0101110001010011111010110011101101100000001000010100000110111011010100112212122211112121211122221212111212221122211211221221111211121221222112121111111111111111111111", "positions_angstrom": [[4.548, 9.423, 6.188], [9.82, 3.487, 9.259], [1.286, 8.733, 8.797], [0.567, 2.522, 9.67], [5.566, 4.07, 12.862], [3.361, 1.142, 10.589], [8.358, 1.677, 8.358], [8.595, 7.397, 7.651], [8.01, 4.345, 7.463], [4.148, 6.694, 10.112], [7.079, 8.586, 5.698], [0.17, 1.438, 10.808], [4.397, 6.359, 8.575], [4.321, 5.8, 7.078], [5.235, 8.76, 11.972], [3.236, 0.663, 12.145], [8.699, 8.455, 9.963], [8.647, 4.587, 12.579], [9.403, 5.729, 11.654], [0.946, 1.65, 8.34], [9.352, 7.237, 9.09], [2.76, 8.645, 8.109], [5.889, 1.259, 9.582], [4.604, 4.385, 11.637], [8.089, 6.135, 5.472], [7.242, 4.876, 6.119], [6.875, 8.842, 11.874], [4.411, 1.963, 9.668], [4.456, 10.108, 12.33], [6.336, 0.711, 5.216], [4.559, 8.19, 10.6], [2.597, 6.256, 10.377], [6.229, 2.314, 7.255], [4.783, 7.827, 13.29], [10.418, 4.068, 14.737], [0.662, 1.818, 6.729], [0.393, 9.435, 6.122], [3.767, 2.085, 8.19], [6.037, 2.273, 5.658], [2.039, 2.406, 6.153], [8.977, 3.139, 7.927], [6.831, 1.205, 8.256], [0.495, 10.435, 11.347], [0.237, 0.528, 5.823], [6.647, 10.227, 7.635], [4.456, 2.57, 5.517], [3.451, 2.866, 6.772], [8.488, 8.608, 11.562], [1.895, 8.942, 5.68], [1.891, 4.965, 11.1], [9.952, 2.892, 6.644], [6.951, 3.549, 5.146], [3.434, 4.455, 7.055], [9.718, 8.455, 5.529], [8.378, 7.651, 6.064], [4.665, 3.388, 10.373], [1.651, 3.635, 10.177], [3.227, 8.516, 6.535], [9.616, 9.748, 11.951], [0.502, 5.459, 11.773], [1.733, 0.087, 12.399], [3.613, 6.975, 6.208], [1.325, 5.201, 18.287], [5.125, 5.81, 11.062], [6.135, 9.835, 6.138], [9.042, 5.926, 10.056], [0.512, 7.299, 8.973], [8.87, 7.17, 12.307], [0.296, 9.447, 7.735], [5.799, 5.492, 6.512], [3.935, 8.149, 14.676], [1.181, 9.512, 10.192], [1.563, 0.143, 22.324], [5.398, 8.897, 21.845], [9.315, 7.045, 19.235], [0.194, 0.147, 23.797], [7.926, 1.156, 16.291], [9.4, 1.893, 23.424], [1.562, 7.143, 22.323], [9.4, 8.891, 23.427], [4.091, 3.773, 20.153], [10.395, 9.279, 15.172], [1.329, 0.014, 20.22], [9.554, 0.216, 19.152], [5.443, 7.146, 23.803], [8.094, 6.518, 17.646], [8.255, 0.143, 23.853], [7.849, 0.178, 18.185], [2.675, 1.893, 22.04], [6.474, 3.027, 16.839], [6.814, 4.902, 17.996], [3.052, 4.526, 12.161], [0.195, 7.146, 23.798], [8.254, 3.644, 23.851], [4.147, 8.892, 23.428], [6.811, 7.143, 22.329], [3.86, 6.694, 15.387], [0.147, 5.399, 21.84], [2.749, 3.762, 18.65], [7.923, 1.893, 22.041], [6.567, 1.26, 13.492], [6.718, 0.068, 20.167], [0.605, 5.022, 16.33], [1.562, 3.643, 22.324], [5.537, 5.238, 19.649], [8.254, 7.142, 23.854], [5.443, 0.145, 23.802], [7.924, 5.394, 22.04], [9.454, 5.117, 17.443], [5.366, 2.06, 19.772], [7.925, 8.892, 22.041], [5.443, 3.645, 23.803], [4.147, 5.393, 23.429], [2.541, 4.202, 16.311], [1.44, 3.645, 20.267], [4.148, 1.892, 23.43], [5.177, 2.482, 14.092], [6.969, 1.959, 18.453], [0.148, 8.898, 21.841], [5.397, 5.398, 21.846], [1.278, 7.215, 20.214], [0.194, 3.644, 23.796], [3.002, 3.644, 23.851], [4.568, 2.75, 17.975], [4.101, 5.453, 18.08], [0.259, 1.893, 19.692], [5.218, 4.32, 15.551], [6.812, 0.142, 22.33], [8.529, 8.815, 17.291], [6.19, 7.167, 19.985], [9.188, 1.734, 13.777], [3.003, 0.143, 23.852], [5.181, 9.191, 19.799], [0.147, 1.898, 21.838], [2.676, 8.894, 22.037], [9.543, 3.456, 19.563], [9.399, 5.393, 23.426], [6.811, 3.644, 22.329], [5.396, 1.898, 21.845], [10.397, 5.266, 19.662], [1.622, 2.114, 18.195], [3.002, 7.143, 23.85], [0.393, 8.844, 19.569], [2.675, 5.394, 22.039], [1.222, 8.496, 15.988], [6.704, 5.95, 14.166], [2.49, 8.876, 14.783], [3.313, 0.544, 17.298], [8.988, 3.471, 14.013], [7.875, 0.793, 14.54], [4.052, 8.329, 18.267], [7.538, 3.652, 15.018], [3.966, 5.221, 16.343], [8.839, 8.597, 15.567], [6.165, 9.571, 17.963], [6.303, 7.026, 16.602], [8.638, 6.863, 15.554], [7.833, 9.519, 14.463], [5.306, 1.698, 15.867], [6.617, 3.685, 20.304], [4.824, 9.163, 15.597], [5.308, 8.322, 17.065], [1.057, 6.798, 15.81], [4.166, 0.39, 19.588], [3.552, 1.811, 13.225], [1.284, 9.065, 17.641]]}, "structure_after_r2SCAN": {"cell_angstrom": [10.5, 10.5, 29.0], "elements": "O O Si Si O O O O O Si O O O Si Si Si O O Si O Si O O Si O Si O Si O O O O O O O Si Si O Si O Si Si Si O O O Si Si O Si O O O O Si O O Si O O O O O O Si O O O O O Si O Hf O O O O Hf Hf Hf O O O O O Hf O Hf O Hf O O O O Hf Hf O O Hf O O O Hf Hf Hf O O O O Hf O O Hf O O Hf Hf O O O O O O O O Hf O Hf O O O O Hf O O O Hf Hf O Hf O O Hf O Ge Sr O Sr Ge Ge O O Ge Ge O O O O O O O Ge O O O O", "tags": "0101110001010011111010110011101101100000001000010100000110111011010100112212122211112121211122221212111212221122211211221221111211121221222112121111111111111111111111", "positions_angstrom": [[4.548, 9.423, 6.188], [9.84, 3.491, 9.246], [1.286, 8.733, 8.797], [0.641, 2.593, 9.647], [5.748, 4.041, 12.752], [3.433, 1.287, 10.652], [8.358, 1.677, 8.358], [8.595, 7.397, 7.651], [8.01, 4.345, 7.463], [4.278, 6.763, 10.107], [7.079, 8.586, 5.698], [0.362, 1.53, 10.83], [4.397, 6.359, 8.575], [4.321, 5.8, 7.078], [5.463, 8.844, 11.851], [3.4, 0.704, 12.179], [8.831, 8.526, 9.926], [8.911, 4.628, 12.536], [9.56, 5.807, 11.606], [0.946, 1.65, 8.34], [9.367, 7.255, 9.078], [2.76, 8.645, 8.109], [5.901, 1.258, 9.579], [4.753, 4.411, 11.572], [8.089, 6.135, 5.472], [7.242, 4.876, 6.119], [7.076, 9.019, 11.756], [4.458, 2.026, 9.654], [4.633, 10.15, 12.231], [6.336, 0.711, 5.216], [4.785, 8.255, 10.486], [2.722, 6.395, 10.422], [6.229, 2.314, 7.255], [5.152, 7.853, 13.132], [10.935, 4.074, 14.523], [0.662, 1.818, 6.729], [0.393, 9.435, 6.122], [3.767, 2.085, 8.19], [6.037, 2.273, 5.658], [2.039, 2.406, 6.153], [8.977, 3.139, 7.927], [6.831, 1.205, 8.256], [0.669, 10.513, 11.34], [0.237, 0.528, 5.823], [6.647, 10.227, 7.635], [4.456, 2.57, 5.517], [3.451, 2.866, 6.772], [8.664, 8.707, 11.527], [1.895, 8.942, 5.68], [2.03, 5.045, 11.041], [9.952, 2.892, 6.644], [6.951, 3.549, 5.146], [3.434, 4.455, 7.055], [9.718, 8.455, 5.529], [8.378, 7.651, 6.064], [4.792, 3.485, 10.243], [1.715, 3.762, 10.06], [3.227, 8.516, 6.535], [9.786, 9.834, 11.907], [0.658, 5.582, 11.696], [1.903, 0.108, 12.398], [3.613, 6.975, 6.208], [1.945, 5.166, 18.089], [5.249, 5.858, 11.033], [6.135, 9.835, 6.138], [9.07, 5.954, 10.04], [0.512, 7.299, 8.973], [9.021, 7.25, 12.252], [0.296, 9.447, 7.735], [5.799, 5.492, 6.512], [4.409, 8.128, 14.564], [1.276, 9.56, 10.163], [2.299, 0.136, 22.159], [6.133, 8.89, 21.68], [9.97, 7.028, 19.054], [0.93, 0.14, 23.632], [8.451, 1.143, 16.101], [10.136, 1.885, 23.259], [2.298, 7.136, 22.158], [10.136, 8.884, 23.262], [4.763, 3.77, 20.014], [10.877, 9.248, 14.975], [2.026, 0.0, 20.037], [10.226, 0.217, 18.953], [6.179, 7.139, 23.638], [8.698, 6.499, 17.488], [8.99, 0.135, 23.687], [8.484, 0.157, 18.031], [3.41, 1.886, 21.875], [7.05, 2.984, 16.69], [7.423, 4.867, 17.816], [3.186, 4.516, 12.064], [0.931, 7.139, 23.632], [8.99, 3.636, 23.686], [4.883, 8.884, 23.263], [7.547, 7.136, 22.164], [4.41, 6.643, 15.208], [0.883, 5.392, 21.674], [3.39, 3.748, 18.506], [8.658, 1.886, 21.875], [6.965, 1.295, 13.356], [7.455, 0.005, 19.982], [1.195, 4.978, 16.141], [2.298, 3.636, 22.158], [6.203, 5.22, 19.484], [8.99, 7.135, 23.688], [6.179, 0.138, 23.636], [8.659, 5.387, 21.874], [10.06, 5.114, 17.246], [6.033, 2.07, 19.625], [8.661, 8.885, 21.876], [6.179, 3.638, 23.638], [4.882, 5.385, 23.264], [3.122, 4.164, 16.118], [2.126, 3.64, 20.108], [4.883, 1.885, 23.264], [5.514, 2.436, 14.018], [7.61, 1.942, 18.295], [0.884, 8.89, 21.675], [6.132, 5.391, 21.68], [1.963, 7.206, 20.035], [0.93, 3.637, 23.63], [3.738, 3.637, 23.686], [5.199, 2.738, 17.848], [4.705, 5.44, 17.93], [0.92, 1.875, 19.534], [5.745, 4.259, 15.42], [7.548, 0.135, 22.164], [9.098, 8.796, 17.11], [6.891, 7.152, 19.764], [9.608, 1.757, 13.583], [3.738, 0.136, 23.686], [5.873, 9.179, 19.654], [0.883, 1.891, 21.673], [3.412, 8.886, 21.872], [10.233, 3.453, 19.388], [10.135, 5.386, 23.26], [7.547, 3.636, 22.164], [6.132, 1.891, 21.68], [11.067, 5.271, 19.506], [2.274, 2.099, 18.042], [3.737, 7.136, 23.685], [1.067, 8.834, 19.424], [3.41, 5.386, 21.873], [1.699, 8.482, 15.814], [7.105, 5.91, 14.078], [2.981, 8.862, 14.64], [3.903, 0.451, 17.254], [9.461, 3.484, 13.893], [8.308, 0.8, 14.358], [4.664, 8.347, 18.17], [8.07, 3.676, 14.94], [4.524, 5.204, 16.207], [9.313, 8.581, 15.368], [6.751, 9.612, 17.763], [6.852, 7.0, 16.476], [9.13, 6.848, 15.353], [8.287, 9.52, 14.287], [5.819, 1.65, 15.75], [7.306, 3.687, 20.134], [5.331, 9.115, 15.47], [5.893, 8.319, 16.935], [1.574, 6.776, 15.642], [4.867, 0.382, 19.511], [3.796, 1.781, 13.301], [1.857, 9.063, 17.448]]}, "run_times": ["melt and quench of 2 cells with the learned potential PET-MAD, 64 runs (166 atoms): 2,012 to 7,295 s each on 4 vCPUs (AMD EPYC, Intel Xeon).", "r²SCAN relaxation, 128 runs (166 atoms): 103 to 1,021 s each on 16 vCPUs (AMD EPYC, Intel Xeon).", "HSE06 single point, 4 runs (166 atoms): 735 to 802 s each on 16 vCPUs (AMD EPYC, Intel Xeon)."]}